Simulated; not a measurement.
{"series": "dissociative adsorption, as the crystal changes (reaction: CBr₄(g) → CBr₃* + Br*; face: (001)-2×4 with mixed dimers; cover of the other sites: none; site: the two atoms of one dimer)", "what_changes": "the crystal", "about": "These values are gathered from the members' own records, and the series may have further members that aren't given here. A pair of members is compared in the methods that have both. The methods disagree on it if two put it in opposite orders, each by more than any stated margin, and it's otherwise too close to tell if one is within that margin. Signs are counted likewise. A percentage is null where the mean size is within the margin. Agreement between methods doesn't show that they're right.", "quantities": [{"quantity": "the adsorption energy, in eV", "methods_and_checks": ["Plane-wave PAW DFT on slabs in the DFT code, with no zero-point terms. A learned potential proposed the structures, r²SCAN+rVV10 converged them, and any other method is a single point on those. This sort of step missed our check against measurements. Against 3 measured activation energies of hydrides' and HCl's sticking on Si(001) and Ge(001), with zero-point terms added and the lowest of our mechanisms for each, r²SCAN+rVV10 was off by 0.33 eV on average (98% of their mean size), and too low in each. On the same structures the error was 0.26 eV (77%) in HSE06-D3(BJ), 0.21 eV (62%) in rev-vdW-DF2, 0.19 eV (57%) in RPBE. An apparent activation energy of sticking is only a rough measure of the saddle's energy from the gas. RPBE has no dispersion term, so can put a state that dispersion binds, as it does a large adsorbed molecule, far too high. The methods' agreement is therefore also counted without it."], "members": [{"member": "GaP, at the two atoms of one dimer (bare Ga and bare P)", "r²SCAN+rVV10": -0.77, "HSE06-D3(BJ)": -0.85, "rev-vdW-DF2": -0.69, "RPBE": -0.02, "ωB97M-V": -0.51}, {"member": "InP, at the two atoms of one dimer (bare In and bare P)", "note": "Its reaction energy is for the product in which CBr₃ goes to the P atom and Br to the In atom, and its other values are for a path on which CBr₃ goes to the In atom and Br to the P atom.", "r²SCAN+rVV10": -0.76, "HSE06-D3(BJ)": -0.83, "rev-vdW-DF2": -0.67, "RPBE": -0.05, "ωB97M-V": -0.52}], "agreement": {"margin": 0.03, "all methods but RPBE": {"on_each_member's_sign": {"agree": 2, "disagree": 0}, "on_each_pair's_order": {"agree": 0, "disagree": 0, "too_close_to_tell": 1}}, "all methods": {"on_each_member's_sign": {"agree": 1, "disagree": 0, "too_close_to_tell": 1}, "on_each_pair's_order": {"agree": 0, "disagree": 0, "too_close_to_tell": 1}}, "HSE06-D3(BJ) against r²SCAN+rVV10": {"on_each_member's_sign": {"agree": 2, "disagree": 0}, "on_each_pair's_order": {"agree": 0, "disagree": 0, "too_close_to_tell": 1}, "mean_difference": -0.075, "mean_absolute_difference_as_percent_of_the_mean_size": 9.8, "mean_absolute_difference_in_changes_between_members_as_percent_of_their_mean_size": null}, "rev-vdW-DF2 against r²SCAN+rVV10": {"on_each_member's_sign": {"agree": 2, "disagree": 0}, "on_each_pair's_order": {"agree": 0, "disagree": 0, "too_close_to_tell": 1}, "mean_difference": 0.085, "mean_absolute_difference_as_percent_of_the_mean_size": 11.1, "mean_absolute_difference_in_changes_between_members_as_percent_of_their_mean_size": null}, "ωB97M-V against r²SCAN+rVV10": {"on_each_member's_sign": {"agree": 2, "disagree": 0}, "on_each_pair's_order": {"agree": 0, "disagree": 0, "too_close_to_tell": 1}, "mean_difference": 0.25, "mean_absolute_difference_as_percent_of_the_mean_size": 32.7, "mean_absolute_difference_in_changes_between_members_as_percent_of_their_mean_size": null}, "RPBE against r²SCAN+rVV10": {"on_each_member's_sign": {"agree": 1, "disagree": 0, "too_close_to_tell": 1}, "on_each_pair's_order": {"agree": 0, "disagree": 0, "too_close_to_tell": 1}, "mean_difference": 0.73, "mean_absolute_difference_as_percent_of_the_mean_size": 95.4, "mean_absolute_difference_in_changes_between_members_as_percent_of_their_mean_size": null}}}, {"quantity": "the reaction energy, in eV", "methods_and_checks": ["Plane-wave PAW DFT on slabs in the DFT code, with no zero-point terms. A learned potential proposed the structures, r²SCAN+rVV10 converged them, and any other method is a single point on those. This sort of step missed our check against measurements. Against 3 measured activation energies of hydrides' and HCl's sticking on Si(001) and Ge(001), with zero-point terms added and the lowest of our mechanisms for each, r²SCAN+rVV10 was off by 0.33 eV on average (98% of their mean size), and too low in each. On the same structures the error was 0.26 eV (77%) in HSE06-D3(BJ), 0.21 eV (62%) in rev-vdW-DF2, 0.19 eV (57%) in RPBE. An apparent activation energy of sticking is only a rough measure of the saddle's energy from the gas. RPBE has no dispersion term, so can put a state that dispersion binds, as it does a large adsorbed molecule, far too high. The methods' agreement is therefore also counted without it."], "members": [{"member": "GaP, at the two atoms of one dimer (bare Ga and bare P)", "r²SCAN+rVV10": -2.75, "HSE06-D3(BJ)": -2.98, "rev-vdW-DF2": -2.48, "RPBE": -1.57, "ωB97M-V": -2.74}, {"member": "InP, at the two atoms of one dimer (bare In and bare P)", "note": "Its reaction energy is for the product in which CBr₃ goes to the P atom and Br to the In atom, and its other values are for a path on which CBr₃ goes to the In atom and Br to the P atom.", "r²SCAN+rVV10": -2.77, "HSE06-D3(BJ)": -2.99, "rev-vdW-DF2": -2.48, "RPBE": -1.63, "ωB97M-V": -2.79}], "agreement": {"margin": 0.03, "all methods but RPBE": {"on_each_member's_sign": {"agree": 2, "disagree": 0}, "on_each_pair's_order": {"agree": 0, "disagree": 0, "too_close_to_tell": 1}}, "all methods": {"on_each_member's_sign": {"agree": 2, "disagree": 0}, "on_each_pair's_order": {"agree": 0, "disagree": 0, "too_close_to_tell": 1}}, "HSE06-D3(BJ) against r²SCAN+rVV10": {"on_each_member's_sign": {"agree": 2, "disagree": 0}, "on_each_pair's_order": {"agree": 0, "disagree": 0, "too_close_to_tell": 1}, "mean_difference": -0.225, "mean_absolute_difference_as_percent_of_the_mean_size": 8.2, "mean_absolute_difference_in_changes_between_members_as_percent_of_their_mean_size": null}, "rev-vdW-DF2 against r²SCAN+rVV10": {"on_each_member's_sign": {"agree": 2, "disagree": 0}, "on_each_pair's_order": {"agree": 0, "disagree": 0, "too_close_to_tell": 1}, "mean_difference": 0.28, "mean_absolute_difference_as_percent_of_the_mean_size": 10.1, "mean_absolute_difference_in_changes_between_members_as_percent_of_their_mean_size": null}, "ωB97M-V against r²SCAN+rVV10": {"on_each_member's_sign": {"agree": 2, "disagree": 0}, "on_each_pair's_order": {"agree": 0, "disagree": 0, "too_close_to_tell": 1}, "mean_difference": -0.005, "mean_absolute_difference_as_percent_of_the_mean_size": 0.5, "mean_absolute_difference_in_changes_between_members_as_percent_of_their_mean_size": null}, "RPBE against r²SCAN+rVV10": {"on_each_member's_sign": {"agree": 2, "disagree": 0}, "on_each_pair's_order": {"agree": 0, "disagree": 0, "too_close_to_tell": 1}, "mean_difference": 1.16, "mean_absolute_difference_as_percent_of_the_mean_size": 42.0, "mean_absolute_difference_in_changes_between_members_as_percent_of_their_mean_size": null}}}]}